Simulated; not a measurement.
{"material": "amorphous Ga₃₂Sn₃₀Zn₂₁Zr₁₇ oxide", "family": "amorphous oxide semiconductors", "design": {"base": "Ga", "second": "Zn", "second_percent": 21, "third": "Zr", "third_percent": 17, "fourth": "Sn", "fourth_percent": 30}, "nominal_atomic_percent": {"Ga": 12.17, "O": 61.98, "Sn": 11.41, "Zn": 7.98, "Zr": 6.46}, "method": "One cell of this glass, which learned potentials quenched from the melt and DFT then relaxed. One cell's values scatter about the glass's. Springs kept the hot anions from pairing. So fast a quench leaves more disorder than a real glass has, and the composition may really crystallise or unmix. VASP then calculated the cells in r²SCAN+rVV10 at one k-point, without spin. A cell counts as relaxed if no force is over 0.15 eV/Å. A learned potential proposes how the ions follow a strain or a field, and directions in which it slides are pinned. That can leave one cell's modulus a fifth too high. The moduli are Voigt's averages, an upper bound. Neighbours are counted within 1.32 times the cation's usual distance to its three nearest anions, and their means are over the cations. The mean bond length averages each kind of bond's median. The formation energy is from the elements' crystals and molecules, whose runs had their own cutoff and k-meshes, with no correction. The electrons' responses are plain r²SCAN's. ε∞ is from our DFT code, by perturbation theory on a 3×3×3 mesh, with the cells as VASP had relaxed them. The ions' part of κ is VASP's, with Born charges from a finite field at one k-point. The spectrum is VASP's, of independent electrons on a 3×3×3 mesh, with the empty bands raised by HSE06's shift. Tauc's line is fitted where α is 30,000 to 200,000 per cm, and no gap is given where it ends well below the cells' lowest transitions. The index is at 633 nm, from our DFT code's ε∞, with that spectrum's dispersion.", "check_against_measurements": {"summary": "Against measurements on dense films and bulk glasses of oxides and oxynitrides, this method's mean error, and its root-mean-square error in a change, were: density 1% low and 5% (45 cases); Young's modulus 18% low and 21% (29 cases); index 1% high and 3% (34 cases); dielectric constant κ 3% low and 37% (76 cases); Tauc gap 13% low and 23% (31 cases, and 1 with no value). Over amorphous materials of all sorts, they were 1% high and 2% for 50 bond lengths, and 1% high and 13% for 53 coordination numbers. No formation energy or thermal conductivity was compared. Those cases had ε∞ from VASP's finite field at one k-point, so the index and κ with our DFT code's ε∞ haven't been compared with measurements.", "properties": {"density": {"bar": "met", "least_change_taken_as_resolved": "12%"}, "Young's modulus": {"bar": "missed, with an error in a change of 21% (23% among films), against a bar of 11% and 64% for predicting no change", "least_change_taken_as_resolved": "26%"}, "refractive index": {"bar": "missed, with an error in a change of 4.1% among films, against a bar of 3.5% and 19% for predicting no change", "least_change_taken_as_resolved": "7%"}, "dielectric constant κ": {"bar": "missed, with an error in a change of 37% (45% among films), against a bar of 15% and 90% for predicting no change", "least_change_taken_as_resolved": "57%"}, "mean bond length": {"bar": "missed, with an error in a change of 2.7% among films, against a bar of 2% and 22% for predicting no change", "least_change_taken_as_resolved": "4%"}, "mean coordination number": {"bar": "missed, with an error in a change of 13% (15% among films), against a bar of 10% and 69% for predicting no change", "least_change_taken_as_resolved": "17%"}}}, "atoms_in_the_cell": {"Ga": 12, "O": 62, "Sn": 11, "Zn": 8, "Zr": 7}, "density_g_per_cm3": 5.717, "youngs_modulus_gpa": 114.562, "mean_coordination": 5.184, "mean_bond_length_angstrom": 2.006, "formation_energy_ev_per_atom": -2.188, "static_dielectric_constant": 13.725, "refractive_index": 2.055, "bulk_modulus_gpa": 108.141, "shear_modulus_gpa": 43.282, "electronic_dielectric_constant": 4.07, "hse06_gap_between_levels_at_gamma_ev": 3.151, "failures": [], "structure_from_the_learned_potential": {"cubic_cell_side_angstrom": 10.787, "positions_angstrom": {"Ga": [[2.781, 9.565, 2.931], [0.337, 2.476, 5.971], [6.933, 2.204, 10.098], [0.835, 10.521, 1.305], [6.769, 5.179, 3.716], [6.286, 2.025, 2.529], [4.42, 9.379, 9.123], [3.137, 4.015, 5.587], [5.61, 9.545, 1.477], [5.465, 2.179, 5.254], [10.059, 10.292, 6.152], [3.523, 6.445, 7.569]], "O": [[2.352, 0.098, 4.178], [4.778, 3.583, 6.317], [2.535, 0.446, 1.761], [7.617, 0.531, 10.06], [1.534, 3.27, 9.157], [6.332, 8.868, 5.309], [0.848, 9.401, 5.927], [10.387, 1.539, 9.666], [4.534, 9.087, 3.0], [10.52, 4.086, 5.229], [5.655, 0.645, 1.389], [0.621, 7.24, 10.286], [7.808, 1.061, 3.169], [8.628, 6.215, 10.716], [4.388, 0.849, 6.369], [6.558, 2.09, 8.124], [5.102, 6.174, 3.641], [3.301, 8.798, 5.831], [10.432, 4.169, 0.291], [4.238, 9.655, 0.114], [6.415, 3.391, 3.926], [5.077, 6.81, 6.558], [7.247, 5.719, 1.995], [9.628, 7.236, 2.427], [2.882, 3.068, 1.258], [3.864, 5.55, 0.766], [2.746, 7.381, 3.83], [10.119, 1.176, 5.041], [8.056, 5.99, 4.744], [9.828, 2.975, 7.287], [2.178, 2.427, 5.46], [10.049, 0.474, 1.664], [10.162, 5.395, 8.291], [7.073, 2.896, 1.111], [8.234, 3.571, 9.731], [9.295, 3.723, 2.709], [1.289, 5.564, 2.293], [10.663, 6.64, 5.125], [0.836, 2.515, 2.941], [2.769, 10.008, 8.362], [3.809, 7.589, 9.211], [1.811, 7.275, 7.626], [4.685, 1.594, 3.635], [7.207, 9.13, 2.507], [8.823, 8.751, 10.537], [8.944, 0.097, 7.504], [10.375, 8.918, 8.409], [6.916, 0.976, 5.65], [0.943, 10.28, 10.239], [5.947, 9.403, 8.18], [6.121, 7.887, 0.566], [2.649, 5.687, 6.006], [8.433, 7.083, 7.365], [9.034, 9.412, 4.865], [3.385, 1.575, 9.659], [6.388, 5.914, 9.027], [1.04, 0.954, 7.187], [1.334, 8.908, 2.031], [5.36, 3.335, 9.947], [3.27, 3.997, 3.723], [3.905, 4.981, 8.655], [7.509, 4.237, 6.788]], "Sn": [[1.568, 7.526, 5.618], [7.35, 10.23, 4.265], [5.105, 6.526, 10.337], [2.733, 1.976, 3.239], [1.525, 1.164, 9.101], [1.467, 8.577, 9.097], [9.726, 1.779, 3.124], [8.022, 7.622, 1.299], [10.232, 3.559, 9.184], [4.719, 7.839, 4.758], [3.286, 5.706, 2.733]], "Zn": [[0.518, 7.226, 1.427], [8.208, 1.914, 7.023], [3.987, 0.775, 0.486], [6.67, 7.819, 7.18], [10.643, 5.085, 3.625], [9.152, 7.582, 4.305], [6.003, 0.324, 7.376], [1.039, 3.74, 1.429]], "Zr": [[5.94, 4.146, 8.008], [3.393, 3.618, 10.165], [9.467, 7.163, 9.129], [9.275, 10.532, 9.541], [2.639, 10.772, 6.166], [9.178, 5.218, 6.402], [8.449, 4.384, 0.93]]}}, "structure_relaxed_by_dft": {"cubic_cell_side_angstrom": 10.766, "positions_angstrom": {"Ga": [[2.765, 9.512, 2.939], [0.34, 2.475, 5.956], [6.905, 2.195, 10.085], [0.827, 10.509, 1.309], [6.752, 5.167, 3.711], [6.263, 2.021, 2.53], [4.415, 9.365, 9.105], [3.135, 4.005, 5.576], [5.602, 9.522, 1.47], [5.456, 2.166, 5.256], [10.043, 10.265, 6.185], [3.513, 6.443, 7.549]], "O": [[2.355, 0.093, 4.171], [4.772, 3.578, 6.322], [2.527, 0.443, 1.755], [7.588, 0.516, 10.072], [1.532, 3.265, 9.099], [6.335, 8.844, 5.3], [0.857, 9.383, 5.908], [10.371, 1.542, 9.655], [4.541, 9.076, 3.008], [10.507, 4.086, 5.198], [5.646, 0.64, 1.378], [0.64, 7.207, 10.26], [7.793, 1.057, 3.156], [8.605, 6.203, 10.682], [4.392, 0.844, 6.375], [6.55, 2.087, 8.113], [5.083, 6.159, 3.639], [3.305, 8.777, 5.827], [10.413, 4.168, 0.291], [4.206, 9.621, 0.124], [6.407, 3.379, 3.937], [5.077, 6.794, 6.541], [7.203, 5.717, 1.976], [9.611, 7.152, 2.429], [2.87, 3.065, 1.253], [3.847, 5.551, 0.76], [2.726, 7.384, 3.805], [10.085, 1.173, 5.039], [8.043, 5.983, 4.736], [9.814, 2.987, 7.269], [2.183, 2.406, 5.45], [10.013, 0.488, 1.65], [10.153, 5.386, 8.268], [7.038, 2.906, 1.114], [8.217, 3.569, 9.712], [9.252, 3.724, 2.712], [1.291, 5.543, 2.286], [10.632, 6.633, 5.119], [0.826, 2.498, 2.939], [2.763, 9.997, 8.34], [3.794, 7.574, 9.198], [1.789, 7.258, 7.611], [4.673, 1.578, 3.632], [7.216, 9.107, 2.502], [8.841, 8.732, 10.537], [8.904, 0.109, 7.514], [10.362, 8.916, 8.385], [6.916, 0.969, 5.64], [0.946, 10.258, 10.221], [5.951, 9.377, 8.173], [6.119, 7.878, 0.545], [2.645, 5.688, 5.972], [8.432, 7.08, 7.343], [9.028, 9.402, 4.861], [3.378, 1.579, 9.635], [6.383, 5.914, 8.993], [1.022, 0.937, 7.171], [1.3, 8.883, 2.032], [5.332, 3.332, 9.931], [3.283, 3.977, 3.71], [3.899, 4.981, 8.632], [7.5, 4.216, 6.764]], "Sn": [[1.561, 7.51, 5.601], [7.345, 10.209, 4.259], [5.103, 6.508, 10.313], [2.727, 1.964, 3.226], [1.522, 1.157, 9.079], [1.474, 8.558, 9.084], [9.696, 1.784, 3.126], [8.014, 7.604, 1.298], [10.218, 3.556, 9.167], [4.718, 7.825, 4.752], [3.276, 5.69, 2.728]], "Zn": [[0.524, 7.195, 1.416], [8.197, 1.93, 6.99], [3.978, 0.773, 0.476], [6.673, 7.807, 7.155], [10.577, 5.119, 3.593], [9.126, 7.583, 4.3], [6.016, 0.32, 7.375], [1.029, 3.717, 1.428]], "Zr": [[5.935, 4.138, 7.991], [3.368, 3.631, 10.135], [9.462, 7.147, 9.101], [9.255, 10.521, 9.548], [2.639, 10.751, 6.158], [9.173, 5.2, 6.386], [8.422, 4.382, 0.927]]}}, "run_times": ["r²SCAN response to a field in our DFT code, 4 runs (97 to 100 atoms): 28 to 34 s each on one H100."]}